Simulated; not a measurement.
{"formula": "Ag3SeF", "space_group": "R3", "property": "spin–orbit splittings at the band edges", "method": {"name": "r²SCAN with spin–orbit coupling", "program": "dft", "known_error": "In our tests on 11 semiconductors with no atom heavier than tellurium, r²SCAN's split-off energies were typically 5% under the measured ones (in Carrier and Wei, arXiv:cond-mat/0403409), while its gaps are usually too narrow, and its spin splittings have had only one test against measurement (Sakano et al., arXiv:1205.3005)."}, "notes": ["The bands, and so the gap, were made self-consistent with spin–orbit coupling, with no atom moved.", "Coordinates of k are in the reciprocal axes of the conventional cell.", "The remaining notes are on the crystal's structure and ground state.", "r²SCAN puts Cu's and Ag's filled d levels too high, so such a compound's gap is typically 0.6 to 1.1 eV too narrow, and can close."], "caution": "Some of these results are doubtful; see the notes after them.", "values": {"r²SCAN_gap_without_the_coupling_eV": 0.63, "r²SCAN_gap_with_the_coupling_eV": 0.62, "valence_top_at": "near k = (0.4, 0.04, 0.44)", "conduction_bottom_at": "near k = (0.02, 0, 0)", "valence_spin_splitting_meV": 13, "valence_spin_splitting_coefficient_α_eV_Å": 0.08, "conduction_spin_splitting_meV": 9, "conduction_spin_splitting_coefficient_α_eV_Å": 0.23}, "structure": {"cell": {"a": 6.363, "c": 8.648}, "sites": [["Ag", "9b", 0.0249, 0.2753, 0], ["Se", "3a", 0, 0, 0.7688], ["F", "3a", 0, 0, 0.3566]], "relaxed_in": "r²SCAN", "starting_structure": "a calculated one, made by putting other elements into a structure from the Materials Project or the Crystallography Open Database and relaxing it with the learned potential PET-OMat"}, "ground_state": {"method": "r²SCAN", "program": "dft", "energy_above_hull_meV_per_atom": 42, "magnetic_order": "none"}, "notes_on_the_results": {"notes": ["r²SCAN's gap with the coupling, 0.62 eV, is well under HSE06's with spin–orbit coupling, 1.18, which can make the spin splittings many times too large.", "Without the coupling, neither edge is a threefold level that lies clear of the other bands, so no split-off energy is given.", "Spins at the valence edge: the band's two branches lie 13 meV apart. The edge lies 0.108 Å⁻¹ from the zone-boundary point k = (0.5, 0, 0.5), where time reversal makes them meet, and 5.9 meV higher than the band there. Near that point they part by 2αk, with a linear coefficient α of 0.08 eV Å roughly along [1 1 1], 0.05 roughly along [2 −1 0], and next to nothing at right angles to both. The spins mix Rashba's pattern with a radial one. Their component along any one axis makes up at most 68% of their squared length, with each direction of k weighted by its splitting squared. The points that are equivalent to it, or nearly, have other axes, and over them all the share is 35%. Rashba's pattern makes up 65% of the spins' squared length, with the same weights.", "Spins at the conduction edge: the band's two branches lie 8.6 meV apart. The edge lies 0.019 Å⁻¹ from Γ, where time reversal makes them meet, and 2.2 meV lower than the band there. Near Γ they part by 2αk, with a linear coefficient α of 0.23 eV Å across [0 0 1] and next to nothing along it. The spins circle round the point at right angles to k, in Rashba's pattern. Their component along any one axis makes up at most 50% of their squared length, with each direction of k weighted by its splitting squared. Rashba's pattern makes up 95% of the spins' squared length, with the same weights.", "The remaining notes are on the crystal's structure and ground state.", "The crystal lies 42 meV per atom above another structure of this formula, one from OQMD in space group P2_1/c."]}, "run_times": {"this_property": ["r²SCAN+SOC single point with band energies (5 atoms, 175 k-points, with a search for the band edges over many further k-points): 26 s on 16 vCPUs (Intel Xeon)."]}}